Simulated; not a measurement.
{"formula": "KScHBP2O9", "space_group": "P-1", "property": "electronic permittivity and Born charges", "method": {"name": "HSE06 perturbation theory, with the ions held, on the structure from r²SCAN", "program": "dft", "known_error": "In our tests of HSE06 on 19 crystals without moments, the electronic permittivity was typically 2% from the measured one, and at worst 35% too low, but no tested crystal was molecular or hydrogen-bonded."}, "notes": ["The indices and the reflectance, at normal incidence, hold well below the gap and above the vibrations, and the polarisability is by Clausius and Mossotti's relation. A single permittivity is a mean over directions, and the single index and the reflectance follow from the mean electronic permittivity. The principal indices are listed lowest first, and the birefringence is their spread.", "Tensors have x along a and y in the plane of a and b, and a Born tensor is that of the atom at its site's listed position, with a row for each direction of the field. An element's sites are numbered in the structure's order.", "The structure's stability wasn't tested in HSE06.", "The remaining notes are on the crystal's structure and ground state.", "The gap in r²SCAN is typically 20 to 30% too narrow, by our tests."], "structure": {"cell": {"a": 5.277, "b": 8.327, "c": 8.33, "alpha": 88.69, "beta": 79.77, "gamma": 86.8}, "sites": [["K", "2i", 0.2208, 0.3205, 0.119], ["Sc", "2i", 0.2201, 0.8027, 0.1983], ["H", "2i", 0.0911, 0.8741, 0.5222], ["B", "2i", 0.3909, 0.7289, 0.5613], ["P", "2i", 0.2868, 0.9427, 0.8068], ["P", "2i", 0.3073, 0.426, 0.7015], ["O", "2i", 0.0384, 0.998, 0.7445], ["O", "2i", 0.0614, 0.3646, 0.8], ["O", "2i", 0.2202, 0.8043, 0.4568], ["O", "2i", 0.2212, 0.8264, 0.952], ["O", "2i", 0.2432, 0.6059, 0.6647], ["O", "2i", 0.3732, 0.3387, 0.5353], ["O", "2i", 0.437, 0.0812, 0.8475], ["O", "2i", 0.4691, 0.8467, 0.6679], ["O", "2i", 0.4677, 0.5921, 0.2063]], "relaxed_in": "r²SCAN", "starting_structure": "a measured one from the Crystallography Open Database"}, "values": {"electronic_permittivity": 2.55, "refractive_index": 1.6, "principal_refractive_indices": [1.583, 1.6, 1.608], "birefringence": 0.024, "reflectance_below_the_gap": 0.053, "electronic_polarisability_Å3_per_formula_unit": 14.6, "electronic_permittivity_tensor": [[2.56, -0.02, 0], [-0.02, 2.54, -0.03], [0, -0.03, 2.55]], "born_charges_e": [{"site": "K", "mean": 1.23, "tensor": [[1.24, 0.01, 0], [0, 1.23, 0.13], [0, 0.1, 1.21]]}, {"site": "Sc", "mean": 3.85, "tensor": [[4.32, -0.13, -0.01], [0.16, 3.55, -0.39], [0.17, -0.46, 3.67]]}, {"site": "H", "mean": 0.51, "tensor": [[0.41, -0.01, 0.05], [-0.02, 0.5, 0.13], [-0.01, 0.18, 0.62]]}, {"site": "B", "mean": 2.61, "tensor": [[2.02, -0.24, -0.02], [0.14, 2.91, -0.09], [-0.04, 0.28, 2.91]]}, {"site": "P1", "mean": 3.68, "tensor": [[3.64, 0.36, 0.44], [-0.19, 3.65, 0.19], [-0.23, -0.34, 3.75]]}, {"site": "P2", "mean": 3.66, "tensor": [[3.74, 0.02, -0.48], [-0.23, 3.77, -0.58], [-0.06, -0.19, 3.46]]}, {"site": "O1", "mean": -1.82, "tensor": [[-2.35, 0.8, -0.22], [0.76, -1.75, -0.09], [-0.23, 0.02, -1.36]]}, {"site": "O2", "mean": -1.81, "tensor": [[-2.46, -0.78, 0.52], [-0.72, -1.65, 0.32], [0.53, 0.31, -1.32]]}, {"site": "O3", "mean": -1.41, "tensor": [[-1.21, 0.26, -0.45], [0.31, -1.11, 0.28], [-0.45, 0.09, -1.91]]}, {"site": "O4", "mean": -1.87, "tensor": [[-1.24, -0.07, -0.11], [-0.04, -1.47, 0.56], [-0.02, 0.76, -2.89]]}, {"site": "O5", "mean": -1.75, "tensor": [[-1.12, -0.04, 0.23], [-0.09, -2.76, 0.73], [0.25, 0.53, -1.37]]}, {"site": "O6", "mean": -1.61, "tensor": [[-1.31, 0.32, 0.55], [0.28, -1.35, -0.45], [0.54, -0.65, -2.19]]}, {"site": "O7", "mean": -1.79, "tensor": [[-2.31, -1.0, -0.06], [-0.92, -1.94, -0.05], [0.01, 0.05, -1.14]]}, {"site": "O8", "mean": -1.72, "tensor": [[-1.19, 0, -0.04], [0.03, -1.89, -0.89], [0.05, -0.88, -2.09]]}, {"site": "O9", "mean": -1.75, "tensor": [[-2.19, 0.49, -0.4], [0.53, -1.69, 0.21], [-0.52, 0.2, -1.35]]}]}, "ground_state": {"method": "r²SCAN", "program": "dft", "energy_above_hull_meV_per_atom": 0, "magnetic_order": "none"}, "run_times": {"this_property": ["HSE06 single point (30 atoms, 8 k-points): 25 s on 16 vCPUs (Intel Xeon).", "HSE06 DFPT permittivity and Born charges with their ground state (30 atoms, 8 k-points, further k-points of its own for the field's response): 2.9 min on 16 vCPUs (Intel Xeon).", "Together these used 53 vCPU-minutes."]}}